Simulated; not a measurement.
{"formula": "CuFeS2", "space_group": "I-42d", "property": "the paramagnet's gap, local moments and mass enhancement, from its d electrons' repulsion", "method": {"name": "DFT+DMFT, starting from the crystal as relaxed in r²SCAN", "program": "w2dynamics 1.1.5; Quantum ESPRESSO 7.5; TRIQS 4.0.2", "settings": {"double_counting": "following", "bands": "pbesol", "kelvin": 600, "anion_u": true}, "run_in": "PBEsol+DMFT at 600 K", "in_general": "Dynamical mean-field theory solves open d shells' density–density repulsion by quantum Monte Carlo, without magnetic order, spin–orbit coupling or correlations between atoms. It starts from DFT, with a fixed U lowering anions' p levels. U is from linear response (±0.5 eV), and J 70% of the atom's. Gaps are mostly within 1 eV of measurement (Fe₂O₃'s is nearly doubled), γ within about threefold. Some Mott insulators stay metallic. This calculation starts from PBEsol's bands. In our tests its gaps on r²SCAN's and PBEsol's bands differed by up to about 0.8 eV, either way. On r²SCAN's its γ was lower in 9 of 10 metals, typically by 15%, and so further below measurement in 8. On r²SCAN's bands over a third of the high-spin oxides of Mn, Fe and Co didn't settle, and so got no values. On PBEsol's, the fluoride MnF₂'s gap is 2 to 4 eV too narrow. Quantum ESPRESSO gives the bands and U. TRIQS gives the orbitals and lattice sums, and w2dynamics the Monte Carlo, which TRIQS repeats. Our own scripts run the loop, fit the self-energy, and derive gaps, masses and γ."}, "values": {"paramagnet's_state_by_DMFT_(insulator_semimetal_bad_metal_damped_metal_or_Fermi_liquid)": null, "paramagnet's_gap_by_DMFT_in_eV": null, "magnetic_ions'_share_of_the_states_at_the_poorer_edge_of_the_gap_by_DMFT_taken_as_0_if_there_is_no_gap_or_a_wide_band_sets_it_in_%": null, "mass_enhancement_by_DMFT": null, "electronic_heat_capacity_coefficient_γ_by_DMFT_per_formula_unit_in_mJ/(mol_K²)": null, "paramagnet's_largest_lasting_local_moment_along_one_axis_by_DMFT_in_μB": null, "largest_instantaneous_local_moment_along_one_axis_by_DMFT_in_μB": null}, "structure": {"cell": {"a": 5.262, "c": 10.398}, "sites": [["Cu", "4a", 0, 0, 0], ["Fe", "4b", 0, 0, 0.5], ["S", "8d", 0.2548, 0.25, 0.125]], "relaxed_in": "r²SCAN", "starting_structure": "a measured one from the Crystallography Open Database"}, "notes_on_the_results": {"notes": ["DFT+DMFT of the paramagnet at 600 K, by w2dynamics and TRIQS on Quantum ESPRESSO's PBEsol bands without spin. The p levels are lowered by a fixed U, from linear response in other compounds: 3 eV on S. The d shells have U from linear response and J at 70% of the free atom's: 8.9 and 0.98 eV for Cu; 6.6 and 0.82 eV for Fe.", "The paramagnet is an insulator, with a gap of 2.7 eV, where the bands have none. A wide band with few states sets that gap. The main bodies of states begin 3.2 eV apart, and are 4% Cu d and 26% Fe d on the filled side and 0% Cu d and 87% Fe d on the empty one.", "Fe's d shell went from 6.78 electrons in the bands to 5.26, far further than the density would allow if it were recalculated. So the numbers here are in doubt, and none counts as a result.", "Cu's d shell holds 9.97 electrons with its share of the bonds (9.66 in the bands), and that number fluctuates by ±0.16. Electrons in each orbital, lowest level first (x lies along a, and z at right angles to a and b): e (dz²) 2.00; e (dx²−y²) 2.00; t₂ (dxz and dyz) 1.99 × 2; t₂ (dxy) 1.99.", "Cu's moment is 0.16 μB at any instant, as a root mean square along one axis, and 0.00 μB of that lasts rather than being screened. Its d states peak at about −7.9 eV from the middle of the gap.", "Fe's d shell holds 5.26 electrons with its share of the bonds (6.78 in the bands), and that number fluctuates by ±0.52. Electrons in each orbital, lowest level first (x lies along a, and z at right angles to a and b): e (dx²−y²) 1.03; e (dz²) 1.02; t₂ (dxy) 1.07; t₂ (dxz and dyz) 1.07 × 2.", "Fe's moment is 4.68 μB at any instant, as a root mean square along one axis, and 4.65 μB of that lasts rather than being screened. Its d states peak at about −3.6 and +1.9 eV from the middle of the gap. Peaks that lie over 1 eV away are rough, and may merge. A broad band may give none, though it holds many states. The gap is found from a self-energy that is continued from imaginary frequencies, so gaps that differ by under about 0.4 eV may differ only by noise."]}, "run_times": {"this_calculation": ["Quantum ESPRESSO, DFPT@PBEsol linear-response Hubbard U with its ground state (8 atoms, 2 perturbed atoms, coarse k- and q-meshes): 14 min on 16 vCPUs (AMD EPYC)."]}}